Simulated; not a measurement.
{"film": "amorphous In–Ga–Zn oxide (In:Ga:Zn = 5:1:6)", "defect": "one H in an oxygen vacancy", "method": "Plane-wave PAW DFT in VASP 6.6.1, with the potentials In_d, Ga_d_GW, Zn, O and H, at 450 eV, in a periodic amorphous cell of about 72 metal atoms, made self-consistent at the one k-point (¼, ¼, ¼). Each run begins with a rough one in PBEsol, which in a charged cell gives a BRMIX warning, as it starts from neutral atoms. Every run is a single point at a structure that r²SCAN relaxed in our DFT code, in a cell that a learned potential had quenched. A defect's structure is a minimum from a search about one site. It needn't be the lowest there, nor its charge the stable one. The cell has one defect for about 100 O, and a uniform background cancels any charge. Its O are matched to the perfect film's by the least movement, which also names any vacant site, and a distance from the defect is from the nearest of that site and its H. r²SCAN and LAK are meta-GGAs, and HSE06 is a screened hybrid. A shift is a core electron's binding energy, as XPS sees it, less its element's mean in the perfect cell. An initial-state shift has no hole, and is that of the depth of r²SCAN's 1s level, for the metals too. A shift with the hole comes from the cost in total energy of taking an electron from one atom's O 1s, In 3d, Ga 2p or Zn 2p shell and out of the cell, while the valence electrons relax, without spin, and the atoms and the other core electrons are held. That cost less the 1s level's depth is set against its mean over eight O, or two atoms of that metal, drawn at random from the perfect cell, and the difference is added to the initial-state shift. A defect's cell is aligned with the perfect one on the levels of the half of the atoms that lie furthest from the defect. The atoms described are any hydroxyl's O, the nearest metal to any H on metal and, where electrons are trapped, the nearby metal or pair of metals whose spheres gain most s electrons in r²SCAN. Beside an H, those must also match the metals that hold the electrons in our DFT code. If that leaves no O or no metal, the most changed one is added, which is that within 4 Å whose 1s level the defect moves most, up or down. In, Ga and Zn count as bonded to O within 2.65, 2.35 and 2.5 Å, and to H within 2.45, 2.2 and 2.25, and H to O within 1.3.", "film's_making": "The film is modelled by 7 cubic, periodic and stoichiometric cells of 162 atoms, with no surface and no hydrogen of their own. A learned potential cooled each from a melt, at 10 K/ps from 1,900 to 700 K, at no pressure. 1 more of this film's cells was dropped for beginning to crystallise. r²SCAN relaxed the cells to zero pressure, though a cube keeps a shear stress of about 1 GPa, and aged them: it put a vacancy (neutral, and +2) or a proton at each O, or a hydride beside each metal atom, relaxed, undid that and relaxed again, and kept any form that was over 0.04 eV lower with no O–O or metal–metal bond. A wider search can still find lower ones. A sputtered or ALD film isn't made so, and its structure may differ.", "known_errors": "An initial-state shift can have the wrong sign beside a defect: in our first 450 or so defects, r²SCAN's hole added 0.4 to 1.0 eV at a hydroxyl, and took 0.3 to 1.0 eV from a metal with trapped electrons, 0.2 ± 0.1 from a hydride's metal and 0.1 ± 0.2 from an O beside a vacancy. Beside a charged defect that was alone, with no free carriers, the shifts would be roughly 0.2 eV higher for each positive charge and lower for each negative one, which can be 100% of them, and that isn't added. The few drawn atoms leave the zero of the shifts with a hole unsure by about 0.04 eV, or 8% of a shift of 0.5 eV. In five defects' cells, a cutoff of 600 eV or four k-points moved r²SCAN's shifts by at most 0.01 eV, or 2% of their mean size. Between gases, such shifts were within about 5% of those of PySCF with all electrons, though each metal had only two or three gases. No larger cell was tried, and no second code has repeated a film.", "lab_check": "Against hydroxyls' measured O 1s shifts in eight crystalline hydroxides and oxyhydroxides, r²SCAN's were 14% (0.16 eV) off on average, mostly too small, which passes our bar of 25%. LAK's and HSE06's were 12% off. In amorphous InGaZnO₄, ZnGa₂O₄ and ZnAl₂O₄, seven separations of O 1s from a metal's line, less the same in that metal's own oxide, were 92% (0.23 eV) off in r²SCAN, which misses that bar, though the sources themselves scatter by 0.1 to 0.3 eV. The shifts of metal–metal bonds in GaSe and InSe had the right sign and were 33% too small, but are too few for a test. No shift at a vacancy or a hydride was checked.", "series": "XPS shifts: single H atoms in oxygen vacancies in amorphous In–Ga–Zn oxide (In:Ga:Zn = 5:1:6)", "cell": {"name": "cell 4, site 115", "atoms_with_no_defect": "In30 Ga6 Zn36 O90", "side_Å": 12.75, "film's_density_g/cm³": 6.14}, "charge": "+1", "hydrogen_is": "H on metal", "metals_about_the_vacant_site_in_the_perfect_film": "InGaZn2", "atoms_within_4_Å_of_the_defect_or_described_below,_by_their_numbers_in_this_cell,_xyz_in_Å": "the vacant site: -0.06 -0.10 0.28; H 161: 0.00 0.00 0.00; Ga 32: 1.64 0.49 0.64; In 0: -0.60 -0.54 -1.69; Zn 65: -1.35 1.31 0.76; O 79: 0.52 2.03 1.18; O 123: 2.13 -1.31 0.79; O 141: -2.35 -0.16 1.64; Zn 55: 0.83 -2.70 0.32; O 72: -0.67 -2.59 -0.91; O 98: 2.42 1.21 -0.83; Zn 67: -1.13 -1.14 2.85; O 91: -0.59 -2.66 1.83; O 111: -0.36 1.36 -2.74; O 151: -2.64 -0.52 -1.54; O 148: -2.08 2.35 -0.79; O 157: 0.35 -0.09 3.55; O 135: 0.78 -1.35 -3.01; Zn 53: 1.59 1.69 -2.59; O 101: 2.72 0.88 2.19; Zn 66: -3.53 -0.95 0.14; In 12: 1.05 1.82 3.28; O 84: -2.10 2.59 2.19; Zn 47: -0.80 3.24 -2.06; In 19: 1.27 3.74 0.09", "atoms": [{"line": "O 1s of atom 79", "is": "the most changed O within 4 Å", "neighbours_(and_how_many_O_each_metal_has)": "Ga at 1.98 Å (4 O), Zn at 2.05 Å (4 O), In at 2.16 Å (5 O), In at 2.18 Å (5 O)", "from_the_defect_Å": 2.38, "in_the_perfect_film": "In at 2.08 Å (5 O), Ga at 2.09 Å (5 O), In at 2.12 Å (5 O), Zn at 2.14 Å (5 O)", "moved_from_there_Å": 0.19, "initial-state_shift_in_r²SCAN_eV": 0.79, "of_which_the_change_from_the_perfect_film_eV": 0.71, "shift_with_the_hole_eV": {"r²SCAN": 0.78, "LAK": 0.83, "HSE06": 0.84}}, {"line": "Ga 2p of atom 32", "is": "the nearest metal to an H on metal", "neighbours": "O at 1.81, 1.87, 1.93 and 1.98 Å; H at 1.83 Å; nearest metal In at 3.01 Å", "from_the_defect_Å": 1.83, "in_the_perfect_film": "O at 1.81, 1.85, 1.93, 1.95 and 2.09 Å; nearest metal In at 3.02 Å", "moved_from_there_Å": 0.03, "initial-state_shift_in_r²SCAN_eV": 0.37, "of_which_the_change_from_the_perfect_film_eV": 0.56, "shift_with_the_hole_eV": {"r²SCAN": 0.19, "LAK": 0.2, "HSE06": 0.23}}], "other_atoms_within_4_Å": {"columns": "the atom (and its neighbours), its distance from the defect in Å, its initial-state shift in r²SCAN, and the change in that from the perfect film, in eV", "rows": ["In 0 (4 O and 1 H, was 5 O) 1.87 0.14 0.49", "Zn 65 (4 O and 1 H, was 5 O) 1.96 0.64 0.63", "O 123 (In2GaZn) 2.56 0.41 0.35", "O 141 (Zn4) 2.66 0.41 0.57", "Zn 55 (4 O) 2.76 0.18 0.04", "O 72 (In2Zn2) 2.82 -0.14 0.20", "O 98 (InGaZn) 2.83 -0.04 0.16", "Zn 67 (4 O) 2.97 0.09 0.23", "O 91 (InZn3) 3.04 -0.10 -0.07", "O 111 (InZn3) 3.08 -0.03 0.13", "O 151 (In2Zn) 3.10 -0.55 0.12", "O 148 (InZn3) 3.24 0.15 0.11", "O 157 (In2Zn) 3.29 -0.19 -0.03", "O 135 (In2Zn) 3.40 0.00 0.08", "Zn 53 (4 O) 3.48 -0.03 0.09", "O 101 (In3Ga) 3.51 0.09 0.00", "Zn 66 (4 O) 3.57 -0.10 0.21", "In 12 (5 O) 3.72 0.14 0.17", "O 84 (GaZn3) 3.88 0.37 0.09", "Zn 47 (5 O) 3.92 0.25 0.14", "In 19 (5 O) 3.95 0.18 0.34"]}, "initial-state_shifts_in_r²SCAN_of_the_cell's_89_O": {"mean_change_from_the_perfect_film_of_the_13_within_4_Å_eV": 0.19, "greatest_eV": {"here": 0.95, "at_the_same_sites_in_the_perfect_film": 1.01}, "number_over_+0.8_eV": {"here": 1, "at_the_same_sites_in_the_perfect_film": 1}}, "rough_addition_to_the_shifts_beside_the_defect_if_it_were_alone,_with_no_background_or_free_carriers,_as_a_point_charge_in_the_film's_calculated_static_permittivity_eV": 0.19, "mean_seconds_for_one_hole_on_16_vCPUs,_with_the_last_two_starting_from_r²SCAN's_orbitals": {"the start in PBEsol": 220, "r²SCAN": 356, "LAK": 423, "HSE06": 2092}, "run_times": ["r²SCAN ground state, with core levels and field gradients, in VASP, 2 runs (162 atoms): 558 to 753 s each on 16 vCPUs (AMD EPYC).", "single points with a core hole in r²SCAN, then LAK, then HSE06, in VASP, 2 runs (162 atoms): 2,628 to 3,558 s each on 16 vCPUs (AMD EPYC, Intel Xeon).", "LAK ground state, with core levels and field gradients, in VASP (162 atoms): 950 s on 16 vCPUs (AMD EPYC).", "HSE06 ground state, with core levels and field gradients, in VASP (162 atoms): 2,889 s on 16 vCPUs (AMD EPYC)."]}